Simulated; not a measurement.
{"formula": "AgMgSn2Te4", "space_group": "P2/m", "property": "surface energy and work function", "of": {"face": "(1 0 -1)", "terminations": ["Te, with AgSn at 0.08 Å beneath it as cut", "MgSnTe2, with Te at 2.97 Å beneath it as cut"]}, "method": {"name": "r²SCAN+rVV10 on a slab", "program": "dft", "known_error": "In our r²SCAN tests, work functions were 0.2 eV too low on average and up to 0.7 (37 faces of 16 crystals), and five elements' mean surface energies within 21% of measurement; compounds' are untested."}, "notes": ["The surface stress is rough: in our test on one face of a metal, it went from 0.8 to 1.9 N/m with the mesh and the thickness.", "The cut breaks 5.4 Sn–Te (3.09 to 3.13 Å), 2.7 Ag–Te (3.01 Å) and 2.7 Mg–Te (2.97 Å) bonds per nm², for the two new faces together.", "The slab's two sides differ, so its energy and stress are their means, and any pair of numbers is in the order of the terminations.", "The slab is bare and stoichiometric. A learned potential (PET-OMat) chose its cut and starting positions, from which r²SCAN+rVV10 relaxed it, with its middle held. A reconstruction may have been missed, and no other thickness was tried.", "The values leave out spin–orbit coupling."], "caution": "Some of these results are doubtful; see the notes after them.", "values": {"mean_surface_energy_J_per_m2": 0.4, "work_function_eV": [4.74, 4.49], "mean_tensile_surface_stress_averaged_over_directions_N_per_m": 0.8, "outer_atoms_move_out_from_slab_middle_A": [{"Te": 0.04}, {"Te": {"least": 0.04, "greatest": 0.17}, "Sn": -0.05, "Mg": -0.21}]}, "structure": {"cell": {"a": 7.442, "b": 4.284, "c": 7.481, "beta": 109.55}, "sites": [["Ag", "1a", 0, 0, 0], ["Mg", "1f", 0, 0.5, 0.5], ["Sn", "1e", 0.5, 0.5, 0], ["Sn", "1g", 0.5, 0, 0.5], ["Te", "2m", 0.2342, 0, 0.7405], ["Te", "2n", 0.2345, 0.5, 0.2479]], "relaxed_in": "r²SCAN+rVV10", "starting_structure": "a calculated one from the Alexandria database", "slab": {"atoms": 24, "thickness_A": 18.3, "surface_cell": {"a": 4.28, "b": 8.61, "gamma": 90.0}}}, "ground_state": {"method": "r²SCAN+rVV10", "program": "dft", "energy_above_hull_meV_per_atom": 31, "magnetic_order": "none"}, "notes_on_the_results": {"notes": ["The atoms of so soft a crystal can stay where the learned potential left them, with forces under the limit, so the outer atoms' moves are unsure."]}, "run_times": {"this_property": ["The learned potential PET-OMat, first guess at the structure, which DFT may not use (8 atoms): 10 s on 4 vCPUs (AMD EPYC).", "The learned potential PET-OMat, screening and relaxations of candidate slabs, 3 runs (at most 112 atoms): from 40 s (1 face) to 3.5 min (14 faces) on 16 vCPUs (AMD EPYC), summing to 5.0 min.", "r²SCAN+rVV10 relaxation in a fixed cell, 5 runs (cell with vacuum): from 2.0 min (32 atoms, 25 k-points, 7 steps) to 4.8 min (32 atoms, 25 k-points, 6 steps) on 16 vCPUs (Intel Xeon), summing to 14 min.", "r²SCAN+rVV10 single point, 8 runs: from 26 s (8 atoms, 1,001 k-points) to 2.2 min (32 atoms, 56 k-points, cell with vacuum) on 16 vCPUs, summing to 12 min.", "Together these used 8.2 vCPU-hours.", "These runs were for 5 cuts of its faces together."]}}